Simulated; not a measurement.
{"formula": "La3Mo4O16F", "space_group": "P-1", "property": "point defect", "of": {"defect": "La vacancy", "site": ["La", "2i", 0.1085, 0.1643, 0.2389]}, "method": {"name": "HSE06 supercell at one k-point, with the atoms held where r²SCAN left them after a search in PBEsol, and corrected for its size", "program": "VASP 6.6.1, with our DFT code for the band gap and the permittivities, and pydefect 0.10.1 for the correction"}, "notes": ["Each charge's spin was chosen at a k-point that splits degenerate levels, and in PBEsol unless another came close there, so a higher one may be the true one. Only the nearest neighbours are listed, so longer bonds may be left out.", "The remaining notes are on the crystal's structure and ground state.", "In a wide-gap oxide of Ti, V, Nb, Ta, Mo or W, the gap in r²SCAN is typically 0 to 15% below the measured edge of absorption, by our tests."], "caution": "Some of these results are doubtful; see the notes after them.", "values": {"host_band_gap_eV": 5.09, "stable_charges": [2, 1, -3], "transition_levels": [{"charges": "+2/+1", "above_valence_band_eV": 0.94, "below_conduction_band_eV": 4.15}, {"charges": "+1/-3", "above_valence_band_eV": 2.15, "below_conduction_band_eV": 2.93}]}, "structure": {"cell": {"a": 7.255, "b": 7.461, "c": 14.74, "alpha": 102.36, "beta": 101.33, "gamma": 100.24}, "sites": [["La", "2i", 0.1085, 0.1643, 0.2389], ["La", "2i", 0.2162, 0.7206, 0.3774], ["La", "2i", 0.2797, 0.6555, 0.1052], ["Mo", "2i", 0.1603, 0.4255, 0.8309], ["Mo", "2i", 0.2286, 0.2598, 0.4883], ["Mo", "2i", 0.3089, 0.0918, 0.015], ["Mo", "2i", 0.4003, 0.9246, 0.6715], ["O", "2i", 0.0291, 0.7859, 0.2139], ["O", "2i", 0.0697, 0.2275, 0.5616], ["O", "2i", 0.0915, 0.5448, 0.9321], ["O", "2i", 0.1249, 0.543, 0.7412], ["O", "2i", 0.1429, 0.9613, 0.9081], ["O", "2i", 0.164, 0.4168, 0.4186], ["O", "2i", 0.191, 0.9176, 0.7151], ["O", "2i", 0.2086, 0.0572, 0.3921], ["O", "2i", 0.24, 0.3051, 0.0436], ["O", "2i", 0.2631, 0.9957, 0.1141], ["O", "2i", 0.3346, 0.8928, 0.5466], ["O", "2i", 0.3951, 0.388, 0.8611], ["O", "2i", 0.4349, 0.8498, 0.2765], ["O", "2i", 0.4505, 0.8272, 0.0001], ["O", "2i", 0.4635, 0.3375, 0.5595], ["O", "2i", 0.4752, 0.2444, 0.3], ["F", "2i", 0.2317, 0.4854, 0.2309]], "relaxed_in": "r²SCAN", "starting_structure": "a calculated one from the Materials Project"}, "ground_state": {"method": "r²SCAN", "program": "our DFT code", "energy_above_hull_meV_per_atom": 8, "magnetic_order": "none"}, "notes_on_the_results": {"notes": ["Charges from +3 to −3 were calculated, in a supercell of 96 atoms whose images lie 9.4 Å apart. There, at one mean-value k-point, away from Γ, VASP relaxed 77 defect structures with PBEsol, and then, with r²SCAN, the best at each charge that the defect held. A relaxation stops, often at its first step in the second functional, once it is predicted to gain under 4 meV more in the first or 8 meV in the second, and that gain is counted. One that runs out of steps may have up to 50 meV left. The size correction (after Kumagai and Oba) uses a static permittivity of 11.8 to 14.1 by axis. Of three sites it is on the one that is lowest at a charge of −3, by 0.02 and 0.35 eV in PBEsol. Its other charges were started only there, and on another site its levels may differ.", "VASP then ran HSE06 on seven of the defect's structures and on the perfect cell, with the atoms held. Those are the states that were stable in r²SCAN or might become so, and the hybrid hasn't tested any other charge. The valence-band top is the perfect cell's highest level, moved by r²SCAN's step from its k-point to the true top, and the gap of 5.1 eV is HSE06's by our DFT code.", "As the Fermi level rises through the gap, the defect's charge goes from +2 to +1, then −3. (+2/+1) lies 0.94 eV above the valence-band top and 4.15 eV below the conduction-band bottom. (+1/−3) lies 2.15 eV above the valence-band top and 2.93 eV below the conduction-band bottom. It takes more than one electron at once (negative U), and there the charge 0 lies 0.21 eV higher, −1 lies 0.19 eV higher and −2 lies 0.80 eV higher.", "Counting from the valence-band top, the study from r²SCAN's energies, in the same gap, has (+2/+1) at 1.16 eV; (+1/−3) at 2.02 eV.", "At a charge of −3, its 7 nearest O (at first 2.42 to 2.81 Å away) move by 0.1 to 0.6 Å outwards, and its nearest F (at first 2.44 Å away) moves about 0.15 Å outwards. At a charge of +1, with two unpaired electrons and 96% of the atoms' spin on two O, one O atom nearby moves 2.4 Å, into the empty site, and then has 1 O at 1.21 Å, while 5 other O atoms move 1.3 to 2.4 Å. At a charge of +2, with one unpaired electron and 91% of the atoms' spin on three O, one O atom nearby moves 3.2 Å, into the empty site, and then has 1 O at 1.19 Å, while 3 other O atoms move 2.5 Å towards the site.", "At a charge of 0, HSE06 leaves a force of 1.6 eV/Å, net of any in the perfect cell, on an atom of a localised state that misses being stable by 0.21 eV, so that state might gain up to some tenths of an eV by relaxing.", "At a charge of +3 and +1 at least one starting structure didn't settle, or rearranged the whole cell, and is left out. At a charge of −1 or above, the vacancy's holes can bond the anions around it in many ways. So further starting structures brought those anions together, or moved one towards the empty site. The most promising new structures, if any, were also relaxed in r²SCAN, and count where it finds them clearly lower. A still lower one isn't ruled out.", "In the study in r²SCAN, the last hole at a charge of +2 is bound hardly more deeply, if at all, than one that traps itself in the perfect crystal, which gains 1.06 eV with its self-interaction avoided. So it may belong or pass to the host, and that charge may not be stable. In such a compound of Mo, HSE06's gap may be too wide as well as too narrow, and the levels' depths err with it."], "on_the_method": {"known_error": "This sort of defect wasn't checked systematically, but donors' levels deeper than 0.1 eV were 0.3 eV from measured ones on average, and anion vacancies' 0.5 eV."}}, "run_times": {"this_property": ["Our DFT code, r²SCAN single point (48 atoms, 18 k-points): 17 s on 16 vCPUs (AMD EPYC).", "Our DFT code, HSE06 single point with band energies (48 atoms, 8 k-points, bands at 5 k-points): 8.1 min on 32 vCPUs (AMD EPYC).", "Our DFT code, r²SCAN single point with band energies (48 atoms, 32 k-points, bands at 4 k-points): 11 s on 16 vCPUs (AMD EPYC).", "Our DFT code, r²SCAN DFPT Γ-point phonons, permittivity and Born charges with their ground state (48 atoms, 18 k-points, further k-points of its own for the field's response): 5.0 min on 16 vCPUs (AMD EPYC).", "pydefect, finite-size charge corrections, 103 runs: 2 to 11 s each on 4 vCPUs, summing to 4.8 min.", "Its runs, timed or not, include those on the perfect crystal, and the semilocal search for the defect's structures."]}}